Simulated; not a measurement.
{"formula": "Ba2CaMgAl2F14", "space_group": "C2/c", "property": "refractive index and optical absorption", "method": {"name": "r²SCAN by independent particles, moved to HSE06's gap, without excitons, local fields, phonons or spin–orbit coupling", "program": "dft", "known_error": "In our tests on 54 crystals with direct gaps over 1.2 eV, it missed the refractive index measured below the gap by 3% on average, while Abbe numbers were about a quarter too high, and absorption near the edge was often only half the measured."}, "notes": ["The onsets rest on HSE06's gap, which is too narrow in such halides, and leave out excitons, which lower a real edge and so take back part of that error. In our tests on five, that gap lay from 1.5 eV under the measured edge of absorption to 0.3 above it.", "The remaining notes are on the crystal's structure and ground state.", "The gap of a halide in r²SCAN is typically 25 to 35% too narrow, by our tests."], "values": {"refractive_index_at_long_wavelengths": 1.47, "electronic_permittivity": 2.15, "refractive_index_at_589_nm": 1.47, "birefringence_at_long_wavelengths": 0.003, "birefringence_at_589_nm": 0.003, "abbe_number": 110, "onset_of_direct_absorption_at_1_per_μm_eV": 9.96, "onset_above_band_gap_eV": 0.2, "onset_of_direct_absorption_at_10_per_μm_eV": 10.81, "direct_absorption_at_589_nm_per_μm": 0, "efficiency_of_an_ideal_solar_cell_0.5_μm_thick_by_direct_absorption_percent": 0.0}, "measured": ["Measured: refractive index 1.441 (usovite, at 589 nm, least principal value)."], "structure": {"cell": {"a": 13.57, "b": 5.198, "c": 14.58, "beta": 92.08}, "sites": [["Ba", "8f", 0.192, 0.4618, 0.1179], ["Ca", "4e", 0, 0.938, 0.25], ["Mg", "4a", 0, 0, 0], ["Al", "8f", 0.116, 0.4949, 0.3785], ["F", "8f", 0.0072, 0.4403, 0.6592], ["F", "8f", 0.0663, 0.0522, 0.1192], ["F", "8f", 0.0783, 0.3124, 0.4765], ["F", "8f", 0.1124, 0.2114, 0.9492], ["F", "8f", 0.1271, 0.218, 0.3063], ["F", "8f", 0.1587, 0.3017, 0.7847], ["F", "8f", 0.2406, 0.459, 0.422]], "relaxed_in": "r²SCAN", "starting_structure": "a measured one from the Crystallography Open Database"}, "ground_state": {"method": "r²SCAN", "program": "dft", "energy_above_hull_meV_per_atom": 0, "magnetic_order": "none"}, "notes_on_the_results": {"notes": ["Every transition is moved up by 1.32 eV, which makes the least direct gap 9.75 eV, as in HSE06. That is also its band gap.", "The transition across r²SCAN's least direct gap, at Γ, is weak: its Kane energy 2|p|²/m is 0.41 eV, as a mean over polarisations. That is summed over the 2 transitions within about 0.03 eV of the lowest. The first transition at that point whose mean Kane energy is 1 eV or more lies 0.23 eV higher.", "Some polarisation reaches 1 per μm at 9.84 eV, and at 10.18 eV all of them do, a spread of 0.34 eV. The first polarisation lies along b and the last at 24° from c, 90° apart.", "Up to 17 eV, the mean ε₂, smoothed, has a peak of 2.7 at 12.4 eV."]}, "run_times": {"this_property": ["HSE06 single point (40 atoms, 12 k-points): 22 s on 16 vCPUs (AMD EPYC).", "r²SCAN single point with independent-particle optics, 2 runs (40 atoms, 40 k-points): 21 s (1 k-point for the optics, 122 empty bands) and 8.4 min (166 empty bands) on 16 vCPUs (AMD EPYC).", "Together these used 2.4 vCPU-hours."]}}